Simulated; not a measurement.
{"formula": "W2MoSe6", "space_group": "P-6m2", "property": "self-trapping of a carrier as a small polaron", "of": {"carrier": "hole"}, "method": {"name": "r²SCAN+rVV10 supercell at one k-point, searched from several distortions in PBEsol, with the carrier's self-interaction avoided by taking its energy from an orbital of the distorted, neutral cell and its forces from a run with a twentieth of it", "program": "VASP 6.6.1, with our DFT code for the permittivities", "known_error": "In 34 cases in oxides and halides, of which only three were free holes, it agreed with measurement on whether a carrier traps itself."}, "notes": ["A starting distortion around a single atom was calculated for W and Se, and for no other element.", "Only a few of the crystal's bonds and sites were distorted, so a trap elsewhere isn't ruled out.", "The values leave out spin–orbit coupling.", "The remaining notes are on the crystal's structure and ground state.", "The gap in r²SCAN+rVV10 is typically 20 to 30% too narrow, by our tests."], "structure": {"cell": {"a": 3.301, "c": 20.302}, "sites": [["W", "2g", 0, 0, 0.3232], ["Mo", "1c", "1/3", "2/3", 0], ["Se", "2g", 0, 0, 0.0817], ["Se", "2h", "1/3", "2/3", 0.2412], ["Se", "2h", "1/3", "2/3", 0.4052]], "relaxed_in": "r²SCAN+rVV10", "starting_structure": "a calculated one from the Alexandria database"}, "values": {"trapping_energy_eV": 0.0}, "ground_state": {"method": "r²SCAN+rVV10", "program": "our DFT code", "energy_above_hull_meV_per_atom": 11, "magnetic_order": "none"}, "notes_on_the_results": {"notes": ["The supercell has 81 atoms, and its images lie 9.9 Å apart. In that cell, at one mean-value k-point, away from Γ, VASP relaxed eight starting distortions with PBEsol, in which none bound the hole, and then the likeliest of them with r²SCAN+rVV10. In r²SCAN+rVV10, at that k-point, the undistorted cell's highest filled orbital is 51% on W, 25% on Mo and 24% on Se, counting only what lies within spheres about the atoms.", "No self-trapped hole was found. From the likeliest starting structure it spread too far to count as localised in both functionals, even when the forces that it exerts on the atoms were artificially increased. So the trapping energy is given as 0. A large polaron, wider than the cell, isn't ruled out.", "The remaining notes are on the crystal's structure and ground state.", "The crystal lies 11 meV per atom above another structure of this formula, one from our own calculations in space group Cmcm."]}, "run_times": {"this_property": ["Our DFT code, r²SCAN single point, 2 runs (9 atoms): 13 s (98 k-points) and 17 s (242 k-points) on 4 vCPUs (AMD EPYC).", "Our DFT code, r²SCAN single point with band energies, 2 runs (9 atoms, 98 k-points): 18 s (bands at 23 k-points) and 23 s (bands at 47 k-points) on 4 vCPUs (AMD EPYC).", "Our DFT code, r²SCAN DFPT Γ-point phonons, permittivity and Born charges with their ground state (9 atoms, 200 k-points, further k-points of its own for the field's response): 99 s on 16 vCPUs (Intel Xeon)."]}}